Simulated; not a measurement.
{"formula": "Zr3Ti2Ga3", "space_group": "P6_3/mcm", "property": "phonon spectrum", "method": {"name": "harmonic phonons by finite displacements in r²SCAN", "program": "The DFT code for the forces and phonopy 4.13 for the interpolation, with our own scripts for the force constants and sums", "known_error": "In our tests on crystals that r²SCAN makes magnetic metals, the highest optical frequency at Γ, without any longitudinal shift, was typically 4% from the measured one and at worst 19% (12 crystals), but it gave a stable ferromagnet (hcp Co) a large imaginary mode in two programs."}, "notes": ["The force constants are from frozen waves at 4 distinct wavevectors, on a superlattice that is at least 10 Å across.", "The electrons are smeared by 0.15 eV, which weakens any anomaly that comes from the Fermi surface.", "The sums over the modes are given whether or not the crystal survives to each temperature, and leave out anharmonicity, thermal expansion, the electrons' part and the spins' part.", "The k-points can move a metal's low modes far: in our tests a denser mesh raised one by half in one metal, and made a large imaginary one real in another.", "The spectrum is that of this magnetic state, and weak moments that the real metal lacks could hide an instability.", "An instability that the Fermi surface causes between the calculated wavevectors could be missed, as could a weak one to a uniform strain.", "The Debye temperature is that of a Debye spectrum with the same mean frequency, and can lie far from the usual one, which rests on the sound waves.", "The dispersion's lines are in the reciprocal axes of the conventional cell, and run from Γ up to the wave that doubles the primitive cell. A point with * is interpolated, which is least sure for the lowest branches, and can make a real mode imaginary.", "The remaining notes are on the crystal's structure and ground state.", "r²SCAN can give a metal moments that are too large, or that the real one lacks, and can choose the wrong order."], "caution": "Some of these results are doubtful; see the notes after them.", "structure": {"cell": {"a": 7.928, "c": 5.491}, "sites": [["Zr", "6g", 0.2443, 0, 0.25], ["Ti", "4d", "1/3", "2/3", 0], ["Ga", "6g", 0.5999, 0, 0.25]], "relaxed_in": "r²SCAN", "starting_structure": "a measured one from the Crystallography Open Database"}, "values": {"has_imaginary_modes": false, "highest_frequency_cm-1": 264, "optical_frequencies_at_gamma_cm-1": [64, 64, 102, 102, 114, 116, 116, 126, 126, 134, 138, 138, 140, 142, 144, 144, 145, 149, 166, 166, 173, 173, 176, 176, 187, 191, 206, 212, 214, 214, 214, 216, 216, 217, 220, 224, 224, 232, 232, 238, 238, 239, 239, 251, 264], "frequencies_at_zone_boundary_cm-1": {"M": [56, 65, 77, 86, 87, 95, 101, 102, 108, 109, 117, 121, 124, 140, 142, 142, 144, 147, 154, 156, 162, 167, 168, 168, 170, 175, 181, 184, 195, 197, 197, 200, 202, 207, 211, 214, 218, 218, 224, 225, 230, 230, 237, 239, 240, 242, 261, 262], "A": [77, 77, 77, 77, 112, 112, 112, 112, 124, 124, 135, 135, 137, 137, 137, 137, 144, 144, 154, 154, 159, 159, 159, 159, 169, 169, 169, 169, 199, 199, 206, 206, 206, 206, 214, 214, 234, 234, 234, 234, 241, 241, 241, 241, 241, 241, 254, 254], "L": [90, 90, 95, 95, 105, 105, 105, 105, 124, 124, 128, 128, 133, 133, 144, 144, 147, 147, 152, 152, 155, 155, 161, 161, 167, 167, 185, 185, 194, 194, 196, 196, 218, 218, 219, 219, 224, 224, 229, 229, 239, 239, 240, 240, 248, 248, 248, 248]}, "dispersion_cm-1": {"(ζ, 0, 0)": {"ζ = 0": [0, 0, 0, 64, 64, 102, 102, 114, 116, 116, 126, 126, 134, 138, 138, 140, 142, 144, 144, 145, 149, 166, 166, 173, 173, 176, 176, 187, 191, 206, 212, 214, 214, 214, 216, 216, 217, 220, 224, 224, 232, 232, 238, 238, 239, 239, 251, 264], "ζ = 1/4*": [37, 43, 64, 71, 75, 106, 107, 110, 111, 112, 118, 119, 121, 129, 134, 140, 145, 145, 152, 154, 156, 169, 170, 172, 175, 179, 182, 188, 193, 198, 201, 204, 209, 210, 213, 214, 217, 217, 223, 225, 234, 235, 237, 238, 238, 240, 256, 263], "ζ = 1/2": [56, 65, 77, 86, 87, 95, 101, 102, 108, 109, 117, 121, 124, 140, 142, 142, 144, 147, 154, 156, 162, 167, 168, 168, 170, 175, 181, 184, 195, 197, 197, 200, 202, 207, 211, 214, 218, 218, 224, 225, 230, 230, 237, 239, 240, 242, 261, 262]}, "(ζ, ζ, 0)": {"ζ = 0": [0, 0, 0, 64, 64, 102, 102, 114, 116, 116, 126, 126, 134, 138, 138, 140, 142, 144, 144, 145, 149, 166, 166, 173, 173, 176, 176, 187, 191, 206, 212, 214, 214, 214, 216, 216, 217, 220, 224, 224, 232, 232, 238, 238, 239, 239, 251, 264], "ζ = 1/3*": [58, 77, 77, 77, 84, 84, 105, 105, 110, 113, 113, 131, 135, 135, 147, 147, 151, 151, 153, 155, 155, 165, 165, 169, 169, 176, 178, 183, 183, 186, 198, 198, 205, 211, 213, 218, 218, 221, 221, 225, 228, 236, 236, 239, 239, 239, 262, 262], "ζ = 1/2": [56, 65, 77, 86, 87, 95, 101, 102, 108, 109, 117, 121, 124, 140, 142, 142, 144, 147, 154, 156, 162, 167, 168, 168, 170, 175, 181, 184, 195, 197, 197, 200, 202, 207, 211, 214, 218, 218, 224, 225, 230, 230, 237, 239, 240, 242, 261, 262]}, "(0, 0, ζ)": {"ζ = 0": [0, 0, 0, 64, 64, 102, 102, 114, 116, 116, 126, 126, 134, 138, 138, 140, 142, 144, 144, 145, 149, 166, 166, 173, 173, 176, 176, 187, 191, 206, 212, 214, 214, 214, 216, 216, 217, 220, 224, 224, 232, 232, 238, 238, 239, 239, 251, 264], "ζ = 1/4*": [45, 45, 82, 87, 87, 94, 94, 117, 119, 119, 126, 126, 135, 137, 138, 145, 145, 146, 147, 147, 155, 165, 165, 171, 171, 173, 173, 176, 190, 203, 203, 210, 210, 216, 217, 217, 225, 228, 228, 231, 237, 237, 238, 238, 239, 239, 250, 263], "ζ = 1/2": [77, 77, 77, 77, 112, 112, 112, 112, 124, 124, 135, 135, 137, 137, 137, 137, 144, 144, 154, 154, 159, 159, 159, 159, 169, 169, 169, 169, 199, 199, 206, 206, 206, 206, 214, 214, 234, 234, 234, 234, 241, 241, 241, 241, 241, 241, 254, 254]}}, "density_of_states": {"bin_width_cm-1": 20, "percent_of_modes": [0, 0, 1, 3, 7, 11, 10, 13, 12, 8, 12, 17, 6, 1]}, "mean_frequency_cm-1": 171, "mean_frequency_by_element_cm-1": {"Zr": 154, "Ti": 204, "Ga": 165}, "debye_temperature_of_the_mean_frequency_K": 327, "widest_gap_cm-1": 0, "zero_point_energy_meV_per_atom": 31.7, "vibrational_free_energy_meV_per_atom": {"50 K": 31, "100 K": 28, "200 K": 11, "298 K": -17, "600 K": -147, "1000 K": -378}, "vibrational_entropy_J_per_K_mol_atoms": {"50 K": 2.3, "100 K": 9.7, "200 K": 22.9, "298 K": 32.0, "600 K": 48.9, "1000 K": 61.5}, "isochoric_heat_capacity_J_per_K_mol_atoms": {"50 K": 6.0, "100 K": 15.5, "200 K": 21.8, "298 K": 23.5, "600 K": 24.6, "1000 K": 24.8}, "isochoric_specific_heat_at_298_K_J_per_g_K": 0.325, "mean_on_site_force_constant_N_per_m": {"Zr": 139, "Ti": 123, "Ga": 124}, "rms_displacement_along_one_axis_at_298_K_Å": {"Zr": 0.071, "Ti": 0.074, "Ga": 0.079}, "rms_displacement_along_one_axis_at_0_K_Å": {"Zr": 0.037, "Ti": 0.044, "Ga": 0.041}, "rms_displacement_by_axis_at_298_K_Å": {"Zr": {"c": 0.074, "perpendicular to c": 0.07}, "Ti": {"c": 0.066, "perpendicular to c": 0.078}, "Ga": {"c": 0.091, "perpendicular to c": 0.072}}}, "ground_state": {"method": "r²SCAN", "program": "dft", "energy_above_hull_meV_per_atom": 0, "magnetic_order": "ferromagnetic", "kind_of_order_is_decided_in_this_method": false}, "notes_on_the_results": {"notes": ["Those differ slightly, which adds to the error of any difference between the runs, and can by itself fail a check.", "The zone's boundary is listed only where a wave doubles the cell. The softest mode there has 50% of its kinetic energy on Zr and 43% on Ga, and moves the atoms mostly along c. Ga moves furthest.", "The spectrum has no gap wider than 6 cm⁻¹.", "The forces are those of its calculated ferromagnetic order at 0 K.", "The remaining notes are on the crystal's structure and ground state.", "The magnetic order is undecided, since the lowest states are too close to rank with confidence."]}, "run_times": {"this_property": ["r²SCAN single point, 16 runs (spin-polarised): from 30 s (16 atoms, 480 k-points) to 8.4 min (32 atoms, 240 k-points) on 16 vCPUs (AMD EPYC), summing to 83 min.", "r²SCAN single point, 9 runs (32 atoms, 240 k-points, spin-polarised): 30 to 35 min each on 16 vCPUs (AMD EPYC), summing to 4.9 h.", "phonopy, phonon spectrum and thermal properties from given force constants (16 atoms): 2 s on 4 vCPUs (AMD EPYC).", "phonopy, phonon density of states from given force constants (16 atoms): 3 s on 4 vCPUs (AMD EPYC).", "phonopy, phonon dispersion from given force constants (16 atoms): 2 s on 4 vCPUs (AMD EPYC).", "Together these used 100 vCPU-hours."]}}